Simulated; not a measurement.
{"formula": "Sc2Cu3Ga", "space_group": "Fmmm", "property": "Bader charges", "method": {"name": "r²SCAN, with Bader's analysis of the density", "program": "our DFT code", "known_error": "In our tests on over 100 crystals, our DFT code's and VASP's mean charges of an element differed by 0.01 e in the median, and by about 0.3 e at most, in perchlorates, where our DFT code's match a calculation with all the electrons."}, "notes": ["Sites are numbered by element in the order of the structure's list, and are given only where an element's atoms differ by 0.05 e or more.", "A Bader charge is not an oxidation state: in a salt it's usually smaller, and in an alloy it also counts how the atoms share the space.", "Our own script averages the atoms' charges, and gives any maximum of the density on a bond between two like atoms of a non-metal or metalloid to those atoms.", "Electrons between the atoms, as in an electride, count as an atom's unless the density has a maximum there."], "structure": {"cell": {"a": 6.128, "b": 8.456, "c": 14.671}, "sites": [["Sc", "8f", 0.25, 0.25, 0.25], ["Sc", "8g", 0.2447, 0, 0], ["Cu", "8i", 0, 0, 0.1669], ["Cu", "16m", 0, 0.2494, 0.4168], ["Ga", "8i", 0, 0, 0.3341]], "relaxed_in": "r²SCAN", "starting_structure": "a calculated one from the Alexandria database"}, "values": {"mean_charges_e": {"Sc": 1.55, "Cu": -0.8, "Ga": -0.72}, "charges_of_unlike_sites_e": {"Cu1": -0.83, "Cu2": -0.78}, "mean_basin_volumes_Å3": {"Sc": 11.2, "Cu": 17.8, "Ga": 19.4}}, "ground_state": {"method": "r²SCAN", "program": "our DFT code", "energy_above_hull_meV_per_atom": 55, "magnetic_order": "none"}, "run_times": {"this_property": ["Our DFT code, r²SCAN single point with Bader charges (12 atoms, 504 k-points): 15 s on 16 vCPUs (Intel Xeon)."]}}